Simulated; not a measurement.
{"formula": "C4H16Cd2O15S", "space_group": "C2/c", "property": "Bader charges", "method": {"name": "r²SCAN+rVV10, with Bader's analysis of the density", "program": "our DFT code", "known_error": "In our tests on over 100 crystals, our DFT code's and VASP's mean charges of an element differed by 0.01 e in the median, and by about 0.3 e at most, in perchlorates, where our DFT code's match a calculation with all the electrons."}, "notes": ["Sites are numbered by element in the order of the structure's list, and are given only where an element's atoms differ by 0.05 e or more.", "A Bader charge is not an oxidation state: in a salt it's usually smaller, and in an alloy it also counts how the atoms share the space.", "Our own script averages the atoms' charges, and gives any maximum of the density on a bond between two like atoms of a non-metal or metalloid to those atoms.", "The remaining notes are on the crystal's structure and ground state.", "The gap in r²SCAN+rVV10 is typically 20 to 30% too narrow, by our tests."], "caution": "The crystal's structure or ground state is in some doubt; see the notes after the results.", "values": {"mean_charges_e": {"Cd": 1.44, "H": 0.5, "C": 1.1, "O": -1.29, "S": 4.08}, "charges_of_unlike_sites_e": {"H1": 0.63, "H2": 0.09, "H3": 0.65, "H4": 0.65, "H5": 0.64, "H6": 0.06, "H7": 0.64, "H8": 0.65, "C1": 0.49, "C2": 1.72, "O1": -1.23, "O2": -1.42, "O3": -1.41, "O4": -1.26, "O5": -1.2, "O6": -1.27, "O7": -1.27, "O8": -1.25}, "mean_basin_volumes_Å3": {"Cd": 14.3, "H": 2.9, "C": 6.2, "O": 16.5, "S": 3.5}}, "structure": {"cell": {"a": 12.927, "b": 8.439, "c": 13.576, "beta": 106.58}, "sites": [["Cd", "8f", 0.2252, 0.1163, 0.1712], ["H", "8f", 0.053, 0.3471, 0.2373], ["H", "8f", 0.0406, 0.2033, 0.5069], ["H", "8f", 0.0656, 0.4416, 0.8354], ["H", "8f", 0.078, 0.2554, 0.8496], ["H", "8f", 0.1128, -0.009, 0.4512], ["H", "8f", 0.1573, 0.272, 0.4773], ["H", "8f", 0.1354, 0.3392, 0.0013], ["H", "8f", 0.1526, 0.4298, 0.1053], ["C", "8f", 0.1285, 0.1913, 0.5272], ["C", "8f", 0.1752, 0.2452, 0.6368], ["O", "4e", 0, 0.4206, 0.25], ["O", "8f", 0.023, 0.077, 0.8428], ["O", "8f", 0.0939, 0.1278, 0.2545], ["O", "8f", 0.1149, 0.3574, 0.8722], ["O", "8f", 0.1602, 0.0327, 0.5163], ["O", "8f", 0.143, 0.3233, 0.0748], ["O", "8f", 0.1583, 0.3858, 0.6592], ["O", "8f", 0.2305, 0.1504, 0.7031], ["S", "4e", 0, 0.0249, 0.25]], "relaxed_in": "r²SCAN+rVV10", "starting_structure": "a measured one from the Crystallography Open Database"}, "ground_state": {"method": "r²SCAN+rVV10", "program": "our DFT code", "energy_above_hull_meV_per_atom": 72, "magnetic_order": "none"}, "notes_on_the_results": {"notes": ["The remaining notes are on the crystal's structure and ground state.", "The crystal's relaxation moved far from the starting structure.", "Its volume ends 7% smaller than in the measured structure from which it began. The calculation leaves out thermal and zero-point expansion."]}, "run_times": {"this_property": ["Our DFT code, r²SCAN+rVV10 single point with Bader charges (76 atoms, 64 k-points): 60 s on 16 vCPUs (AMD EPYC)."]}}